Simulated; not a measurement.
{"formula": "InGa3N4", "space_group": "P-43m", "property": "point defect", "of": {"defect": "Fe on Ga's site"}, "method": {"name": "r²SCAN supercell at one k-point, searched from several starting structures in PBEsol, relaxed in VASP, given its energies by single points in our DFT code, corrected for its size, and set against HSE06's band edges", "program": "VASP 6.6.1 for the supercells' structures, with our DFT code for their energies, our DFT code for the band edges and the permittivity, and pydefect 0.10.1 for the correction", "known_error": "Twenty-nine levels of Ti to Cu, nearly all in tetrahedral semiconductors, were 0.2 eV from measured ones on average, but both in gaps of over 3.5 eV were 0.8 too high; formation energies were 0.5 eV off for Schottky and Frenkel pairs, nearly all in halides, and a like calculation of neutral oxygen vacancies was 0.8 eV off. All those tests but the oxygen vacancies' had VASP's energies for the supercells, and not our DFT code's. The cells weren't relaxed again in our DFT code, which would usually change the energies only slightly. A capture's relaxation and emission peak are more sensitive to that."}, "notes": ["The remaining notes are on the crystal's structure and ground state.", "The gap in r²SCAN is typically 20 to 30% too narrow, by our tests."], "caution": "Some of these results are doubtful; see the notes after them.", "values": {"host_band_gap_eV": 2.14, "stable_charges": [2, 1, 0], "transition_levels": [{"charges": "+2/+1", "above_valence_band_eV": 0.15, "below_conduction_band_eV": 1.99}, {"charges": "+1/0", "above_valence_band_eV": 0.61, "below_conduction_band_eV": 1.53}], "formation_energy_with_fermi_level_at_valence_band_top_eV": {"+3": -0.14, "+2": -0.29, "+1": -0.15, "0": 0.47, "-1": 3.26}, "formation_energy_with_fermi_level_in_mid_gap_eV": 0.47, "growth_for_these_energies": {"chemical_potentials_from_elements_at_0_K_eV": {"Fe": -0.1, "Ga": -1.11}, "in_equilibrium_with": ["the phases into which the crystal would decompose, in its place", "elemental In", "solid GaN from the Materials Project", "solid InN from the Materials Project", "solid FeN from the Materials Project"]}, "unpaired_electrons": {"+2": null, "+1": 4, "0": 5}, "capture_of_a_carrier": {"charge_before": 1, "captures": "electron", "zero_phonon_line_eV": 1.53, "relaxation_energy_eV": null, "mean_phonon_energy_meV": null, "huang_rhys_factor": null, "classical_barrier_to_nonradiative_capture_eV": null, "emission_peak_if_radiative_eV": null, "emission_width_at_300_K_eV": null}}, "structure": {"cell": {"a": 4.623}, "sites": [["In", "1a", 0, 0, 0], ["Ga", "3c", 0, 0.5, 0.5], ["N", "4e", 0.2645, 0.2645, 0.2645]], "relaxed_in": "r²SCAN", "starting_structure": "a calculated one from the Alexandria database"}, "ground_state": {"method": "r²SCAN", "program": "our DFT code", "energy_above_hull_meV_per_atom": 55, "magnetic_order": "none"}, "notes_on_the_results": {"notes": ["Charges from +3 to −3 were calculated, in a supercell of 72 atoms whose images lie 10.3 Å apart. There, at one mean-value k-point, away from Γ, VASP relaxed 33 defect structures with PBEsol, and then, with r²SCAN, the best at each charge that the defect held. A relaxation stops, often at its first step in the second functional, once it is predicted to gain under 4 meV more in the first or 8 meV in the second, and that gain is counted. One that runs out of steps may have up to 50 meV left. The size correction (after Kumagai and Oba) uses a static permittivity of 11.0.", "Aligned by the mean electrostatic potential, HSE06's valence-band top lies 0.53 eV below r²SCAN's, and its conduction-band bottom 0.24 eV above r²SCAN's, whose gap is 1.37 eV with the supercell's settings. Unless it is said below, a deep level stays put while those edges move, so its depth changes by that edge's shift.", "The formation energies and levels are from single points in our DFT code with r²SCAN, at the same k-point, on the structures that VASP relaxed: the perfect cell's and the defect's at charges of +3, +2, +1, 0 and −1. The elements' energies are our DFT code's too, as the chemical potentials are. The structures, the spins, the orbitals that decide which states count and the relaxation that follows a capture are VASP's. So are r²SCAN's own gap and band edges above. Any other structure's energy is VASP's, plus the two codes' difference at the nearest of those charges.", "At a charge of 0, with five unpaired electrons and 83% of the atoms' spin on one Fe, it has 4 N at 1.98 Å, where Ga had 4 N at 1.97 Å. At a charge of +1, with four unpaired electrons and 86% of the atoms' spin on one Fe, it has 4 N at 1.90 to 1.94 Å, where Ga had 4 N at 1.97 Å. At a charge of +2, with three unpaired electrons and 88% of the atoms' spin on one Fe, it has 4 N at 1.86 Å, where Ga had 4 N at 1.97 Å.", "By these energies the crystal can't form from N₂ at 1000 K and 1 bar (−1.03 eV for N), so, of the growths that its competing phases allow, the one that needs the least of that gas is taken, whether or not it is the best. These energies put the crystal 55 meV per atom above its competing phases of other formulas, so it is taken as level with them, which narrows the chemical potentials' range or fixes them.", "At a charge of +1 the defect can capture an electron from the conduction-band bottom, which frees 1.53 eV. The energy that the atoms then give to phonons is too sensitive to the small forces that were left on the initial structure, so it isn't given, and nor is what follows from it. Any error in HSE06's gap passes into these energies. Transitions within Fe's own d or f shells weren't calculated.", "Where Fe has a partly filled d or f shell, its levels are less sure, since r²SCAN misplaces such a shell. The spin isn't settled, since with one unpaired electron the charge of +2 lies only about 0.15 eV higher than with three. That near the valence-band top, and at so high a charge, (+2/+1) may not lie in the gap at all, given the error of the correction for the cell's size.", "With the Fermi level less than 0.15 eV above the valence-band top its energy is below zero, so it would form until it had pushed the Fermi level back. No growth is in equilibrium with so unstable a crystal. Its own atoms' chemical potentials are on average 0.05 eV higher than those that are used, and one element's may be many times that, which would shift the formation energies, but not the levels.", "At a charge of +3, where it isn't stable, the last carriers may be the band's own, which only so small a cell holds near the defect. The level (+2/+1) lies inside r²SCAN's own valence band, and would leave the gap if it moved with that edge to HSE06's. Only the nearest neighbours are listed, so longer bonds may be left out."]}, "run_times": {"this_property": ["Our DFT code, r²SCAN single point, 7 runs: from 5 s (8 atoms, 5×5×5 k-mesh) to 3.1 min (72 atoms, 1 k-point, spin-polarised, charged cell) on 4 vCPUs (Intel Xeon), summing to 11 min.", "Our DFT code, HSE06 single point (8 atoms, 128 k-points): 11 s on 16 vCPUs (AMD EPYC).", "Our DFT code, r²SCAN single point with band energies (8 atoms, 256 k-points, bands at 4 k-points): 3 s on 4 vCPUs (Intel Xeon 6975P-C).", "Our DFT code, r²SCAN DFPT Γ-point phonons, permittivity and Born charges with their ground state (8 atoms, 256 k-points, further k-points of its own for the field's response): 55 s on 4 vCPUs (Intel Xeon 6975P-C).", "pydefect, finite-size charge corrections, 39 runs: 2 to 3 s each on 4 vCPUs (AMD EPYC), summing to 80 s.", "Its runs, timed or not, include those on the perfect crystal, and any on an element, but not those behind its hull of competing phases."]}}